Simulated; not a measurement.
{"formula": "Rb2Sm2PaTe6", "space_group": "C2/m", "property": "effective masses", "method": {"name": "r²SCAN+rVV10 without spin–orbit coupling or phonons, as the bare bands' conductivity masses, averaged over each edge's carriers at 300 K", "program": "Our DFT code and BoltzTraP2 26.3.1", "known_error": "We have no test on magnets or on bands as narrow as its holes', whose masses depend strongly on the functional, and whose real carriers often hop as small polarons."}, "notes": ["A carrier's mass is the harmonic mean over directions.", "The distance to the next band is the least at one k-point, among the states within 0.1 eV of the edge.", "A density-of-states mass is that of one band with both spins which would hold as many carriers.", "Real 4f levels, which are left out, can lie within the gap, and then take the place of a band edge.", "The moments are held in their order, which a real crystal may have lost at 300 K. Another order, even of nearly the same energy, can halve or double a heavy mass.", "Values are capped at 50 mₑ. A heavier mass is only rough, and the interpolation's noise can make it far too light.", "In reality an actinide's 5f bands are much changed by spin–orbit coupling and by correlation, which are left out, so the figures for any edge that is made of them are only a rough guide.", "Coordinates of k are in the reciprocal axes of the conventional cell.", "The remaining notes are on the crystal's structure and ground state.", "Few compounds of Pa have been made, so a missing competing phase is likelier than usual.", "Sm is calculated as trivalent, with its 4f electrons held in the core, so their moment and levels are left out. Its PAW file is pslibrary's, regenerated with an added f projector that was set by agreement with VASP.", "Sm's empty 4f level may really lie below the conduction band, and narrow the gap.", "A partly filled 5f shell has several states in r²SCAN, and a calculation can end in one that is up to 0.1 eV per atom above the lowest, with another gap and another ranking of the magnetic orders.", "With moments on an open 5f shell, the gap in r²SCAN+rVV10 was typically one to two thirds of HSE06's in our tests, both without spin–orbit coupling, which may narrow them.", "With spin–orbit coupling a gap in r²SCAN+rVV10 is usually too narrow, so it needn't be nearer the real one than the gap without.", "The ground state's values with spin–orbit coupling are our DFT code's without it, plus the changes that VASP finds in r²SCAN, since our DFT code can't add it with our PAW files that hold 4f electrons in the core.", "r²SCAN+rVV10 can choose the wrong magnetic order, or give one to a crystal that really has none."], "caution": "Some of these results are doubtful; see the notes after them.", "structure": {"cell": {"a": 7.768, "b": 13.438, "c": 8.988, "beta": 106.99}, "sites": [["Rb", "4g", 0, 0.168, 0], ["Sm", "4h", 0, 0.3327, 0.5], ["Pa", "2c", 0, 0, 0.5], ["Te", "4i", 0.2619, 0, 0.2969], ["Te", "8j", 0.2347, 0.1633, 0.7044]], "relaxed_in": "r²SCAN+rVV10", "starting_structure": "a calculated one from the Alexandria database"}, "values": {"electron_mass_mₑ": 2.0, "electron_masses_by_direction_mₑ": {"at 2° from a": 1.6, "along b": 1.8, "at 2° from the normal to the ab plane": 3.5}, "electron_density_of_states_mass_mₑ": 2.2, "effective_density_of_conduction_states_at_300_K_per_cm3": 8.2e+19, "conduction_bottom_at": "zone-boundary point k = (0, 1, 0)", "distance_to_the_next_conduction_band_of_its_spin_eV": 0.0, "distance_to_the_conduction_bottom_of_the_other_spin_eV": 0.09, "hole_mass_mₑ": "over 50", "hole_masses_by_direction_mₑ": {"along a": "over 50", "along b": "over 50", "normal to the ab plane": "over 50"}, "hole_density_of_states_mass_mₑ": 15, "effective_density_of_valence_states_at_300_K_per_cm3": 1.4e+21, "valence_top_at": "Γ", "distance_to_the_next_valence_band_of_its_spin_eV": 1.02, "distance_to_the_valence_top_of_the_other_spin_eV": 0.91}, "ground_state": {"method": "r²SCAN+rVV10", "program": "our DFT code", "energy_above_hull_meV_per_atom": 12, "magnetic_order_without_4f_moments": "ferromagnetic", "kind_of_order_is_decided_in_this_method": false}, "notes_on_the_results": {"notes": ["The valence band comes within 0.02 eV of its top at the zone-boundary point k = (0, 1, 0) too.", "Holes, whose edge lies at Γ: 93 mₑ along a, 130 along b and 1700 normal to the ab plane, with a harmonic mean of 160. Their band comes within 0.02 eV of that edge at the zone-boundary point k = (0, 1, 0), where the gap counts as direct. Their density-of-states mass, that of one band with both spins which would hold as many carriers as all their valleys do, is 14.6 mₑ. At the edge's own wavevector, the next band of its spin lies 1.02 eV lower. Among the states within 0.1 eV of the edge, that vertical distance is no smaller. The other spin's edge lies about 0.91 eV lower.", "HSE06 puts a band edge in another valley, so the masses may differ from these.", "HSE06 puts the valence top in the other spin, so the holes' masses may differ from these.", "The gap of these bands, 0.76 eV, is well under HSE06's, 1.98, so their edges may be other states than the real ones, or have other shapes.", "The remaining notes are on the crystal's structure and ground state.", "The ground state's moments on protactinium are the spins alone, without the orbital moments that spin–orbit coupling brings. The real moments on protactinium, and their order, may be quite different, or they may vanish.", "The magnetic order is undecided, since the lowest states are too close to rank with confidence. The spins lie 7.8 Å or more apart and hardly couple, so they would be paramagnetic at all but the lowest temperatures.", "The ground state's band edges weren't searched for again with spin–orbit coupling, so its gap with that may be too wide."]}, "run_times": {"this_property": ["Our DFT code, r²SCAN+rVV10 single point with band energies, 6 runs (11 atoms, 100 k-points, spin-polarised): from 20 s (bands at 20 k-points) to 80 s (bands at 259 k-points) on 16 vCPUs, summing to 4.8 min.", "BoltzTraP2, band interpolation and Boltzmann transport (11 atoms, 10 bands, 534 irreducible k-points): 19 s on 4 vCPUs (Intel Xeon).", "Together these used 77 vCPU-minutes."]}}